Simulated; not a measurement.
{"film": "amorphous Si₃N₄", "guest": "Ba", "method": "Plane-wave PAW DFT in our DFT code, at Γ, in fixed periodic cells with one added atom of the guest. Many starts were proposed by a learned potential, and r²SCAN found every structure here, with a cutoff of 330 eV, coarse grids and a held total spin. Energies are single points at those structures, with a free spin and the program's search for lower electronic states, in r²SCAN, r²SCAN+rVV10 and PBEsol at 570 eV, and in HSE06 and DD-PBE0 at 510 eV. (The cutoffs are smooth, and the program's warnings quote their upper ends, 10% higher.) Another method may prefer another site, spin or path than r²SCAN's. DD-PBE0 is PBE0 with 1/ε∞ of exact exchange, here 0.24. A full shell with a wide gap was tested for a magnetic state only in r²SCAN. There is no spin–orbit coupling, and no thermal or zero-point term. A cell's highest filled and lowest empty Kohn–Sham levels are given where they lie at the guest, shifted for its images, which can put them outside the gap.", "cells": "The film is modelled by 6 periodic cells, with no surface, which were chosen from 32 for a low energy, a wide gap and few dangling bonds. First learned NEP potentials quenched them from the melt at a median rate of about 20 K/ps and a chosen density, with springs against gas molecules, and the learned PET-MAD-S 1.6 annealed those. r²SCAN, in an earlier build of our DFT code, then aged each by keeping whichever of over 100 local disturbances lowered it, and r²SCAN+rVV10 relaxed it to zero stress. This record uses 4 of them.", "check_against_measurements": "We found no measured energy of solution or charge level to check these against. Ten ions' bonds in silica, two silicate glasses and As₂Se₃ were a mean of 3.7% from those in X-ray absorption, and mostly too long, which missed our mark of 3%. The measured ions have compensating charges nearby, which these lack, and six are in a glass of another composition.", "known_errors": "Cells scatter by a median 0.14 eV, and in 10 trials another seed's first search moved the stablest energy by a mean of 0.15 eV (each about 6% of a typical one), and at worst by 0.65 eV. In cells four times as large, 9 energies at charge +1 moved by a mean of 0.02 eV (about 1%), 16 at +2 by 0.10 eV (2%), and 10 at higher charges by 0.25 eV (5%), and at worst by 0.53 eV. About a tenth of charged sites have a potential that is centred away from the guest, and can be further off. VASP's r²SCAN, at the same structures, differed from 21 energies of solution by a mean of 0.04 eV (1.5%). A search twice as hard found a site over 0.1 eV lower for 16 of 81 charges, and ended that much higher for 3. Real films have rarer and deeper sites, and other defects, than a few small cells do, and their density may differ.", "film_alone": {"atoms_in_a_cell": {"N": 64, "Si": 48}, "density_g_per_cm3": 3.08, "r²SCAN_permittivity_at_Γ_as_a_median_of_three_cells": {"static": 8.44, "optical": 4.11}, "gap_at_Γ_eV": {"r²SCAN": 3.44, "r²SCAN+rVV10": 3.4, "PBEsol": 2.91, "HSE06": 4.31, "DD-PBE0": 4.98}, "flaws_summed_over_these_cells": {"N with 4 bonds": 14, "N with 2 bonds": 8, "Si with 5 bonds": 6}}, "definitions": "An energy of solution is that of moving one atom from its own crystal (bcc Ba, relaxed in each semilocal method on a dense mesh), or from the vacuum, to the lowest site found in a cell. Any electrons go to or from the middle of that method's gap. A real contact sets another Fermi level, and each eV higher adds the charge × 1 eV, so a negative energy needn't mean that the metal dissolves. A charge is the whole cell's, and needn't be the guest's oxidation state. Its images are corrected by Kumagai and Oba's scheme. Charges from 0 to +2 were tried. A learned potential relaxed over 100 starts in a cell, in its voids and its bonds, and at each charge r²SCAN relaxed the lowest few and some others. The guest replaces no atom, so a slow reaction with the film could end lower. A charge has values only if r²SCAN leaves no loose electron, hole or spin in the film in at least half of the cells, though the film's own bonds may take up or give a pair of electrons. A level under 0 or over the gap lies in a band. Two of the film's atoms count as bonded up to 0.33 Å over their covalent radii's sum, unless both are Si, Ge, B or P and they share two or more N, O or C neighbours. A bond is listed as broken or made only if their distance also changes by over 0.5 Å, and a metal's contacts with metals, Si or Ge aren't listed.", "stablest_charge_at_mid-gap": {"r²SCAN": "0", "r²SCAN+rVV10": "0", "PBEsol": "0", "HSE06": "0", "DD-PBE0": "0"}, "its_mean_energy_of_solution_eV": {"from_its_crystal": {"r²SCAN": -1.91, "r²SCAN+rVV10": -2.25, "PBEsol": -1.97}, "from_the_free_atom": {"r²SCAN": -3.93, "r²SCAN+rVV10": -4.45, "PBEsol": -4.09, "HSE06": -3.6, "DD-PBE0": -3.61}}, "references'_moments_μB": {"an_atom_of_its_crystal": {"r²SCAN": 0.0, "r²SCAN+rVV10": 0.1, "PBEsol": 0.0}}, "mean_charge_levels_over_the_valence_edge_eV": {"r²SCAN": {"+2/0": 1.13}, "r²SCAN+rVV10": {"+2/0": 1.13}, "PBEsol": {"+2/0": 0.96}, "HSE06": {"+2/0": 1.73}, "DD-PBE0": {"+2/0": 2.07}}, "methods_agree_on": {"the_stablest_charge": true, "the_sign_from_its_crystal": true, "the_sign_from_the_free_atom": true}, "by_charge": {"0": {"mean_from_its_crystal_eV": {"r²SCAN": -1.91, "r²SCAN+rVV10": -2.25, "PBEsol": -1.97}, "mean_from_the_free_atom_eV": {"r²SCAN": -3.93, "r²SCAN+rVV10": -4.45, "PBEsol": -4.09, "HSE06": -3.6, "DD-PBE0": -3.61}, "r²SCAN_lowest_sites": {"cell 1": {"from_its_crystal_eV": -2.38, "film's_bonds_changed": {"broken": {"Si–N": 4}, "made": {"Si–N": 3}}, "neighbours_Å": "N 2.65, N 2.79, N 2.82, N 2.91, N 2.93, N 2.98, N 3.11, N 3.11, N 3.16, N 3.23, N 3.32", "guest's_Bader_charge_e": 1.52, "cell's_moment_μB": 0, "atoms_within_3.6_Å_of_the_guest_xyz": "N -1.09 1.89 -1.51; N 1.21 2.07 1.43; N 2.09 1.51 -1.14; N -1.17 -2.42 -1.11; N 1.28 -0.39 2.60; N 0.26 -2.61 1.42; N 2.65 -1.57 0.45; N -1.36 2.65 0.89; N -3.05 -0.37 -0.71; Si -2.56 1.05 -1.60; N 0.25 0.52 -3.17; Si 1.77 -1.93 1.95; Si -0.38 2.48 2.17; N -2.40 -1.76 1.47; Si -2.65 -2.02 -0.23; Si 1.81 2.84 0.01; Si -0.04 -3.41 -0.09; Si -0.95 3.33 -0.58; Si 2.13 1.14 2.55; Si 1.81 1.09 -2.83"}, "cell 2": {"from_its_crystal_eV": -0.35, "film's_bonds_changed": {"broken": {"Si–N": 14}, "made": {"Si–N": 12, "Si–Si": 1}}, "neighbours_Å": "N 2.49, N 2.55, N 2.76, N 2.80, N 2.92, N 2.95, N 3.08, N 3.17, N 3.26", "cell's_moment_μB": 0, "atoms_within_3.6_Å_of_the_guest_xyz": "N -0.34 1.56 1.91; N 1.32 -1.51 1.57; N -1.35 -2.33 -0.58; N 1.70 0.50 -2.17; N -1.26 -0.31 -2.61; N -1.66 -1.60 1.84; N -0.26 2.90 -1.00; Si -0.03 -2.23 2.15; N 2.71 1.63 0.21; Si 0.28 0.45 -3.17; N -2.69 1.81 0.37; Si -1.42 -2.14 -2.19; Si -1.99 1.89 1.96; Si -1.98 2.77 -0.90; Si -2.46 -2.47 0.60; Si 2.62 1.83 -1.56"}, "cell 3": {"from_its_crystal_eV": -2.05, "film's_bonds_changed": {"broken": {"Si–N": 1}, "made": {"Si–Si": 1}}, "neighbours_Å": "N 2.60, N 2.64, N 2.74, N 2.83, N 2.85, N 2.85, N 3.00, N 3.10, Si 3.15, N 3.23, N 3.40", "guest's_Bader_charge_e": 1.49, "cell's_moment_μB": 0, "atoms_within_3.6_Å_of_the_guest_xyz": "N -0.78 -0.82 -2.34; N 1.35 -1.82 1.36; N -0.89 -0.60 2.52; N 1.64 1.08 -2.03; N -2.37 -1.58 -0.17; N -1.22 1.50 -2.10; N 0.65 2.92 0.26; Si 0.21 0.66 -2.95; N 2.98 0.86 0.16; Si 0.06 0.92 2.99; Si 0.06 -2.05 2.36; Si 2.09 2.17 0.93; N 1.69 1.34 2.41; Si -2.17 0.13 -2.61; N -3.15 0.54 1.17; N -1.00 2.15 2.48; Si 3.14 0.44 -1.50; Si -0.82 3.22 1.15; N 1.32 -2.57 -2.03; Si -0.26 -2.43 -2.55"}, "cell 4": {"from_its_crystal_eV": -2.88, "film's_bonds_changed": {"broken": {"Si–N": 4}, "made": {"Si–N": 5, "Si–Si": 1}}, "neighbours_Å": "N 2.48, N 2.74, N 2.83, N 2.87, N 2.93, N 3.03, N 3.08, N 3.20, N 3.34, N 3.38", "guest's_Bader_charge_e": 1.5, "cell's_moment_μB": 0, "atoms_within_3.6_Å_of_the_guest_xyz": "N 1.18 -0.83 2.02; N 1.21 1.76 -1.71; N -2.62 0.86 0.61; N -0.39 2.21 1.78; N -0.09 -2.38 -1.71; N -2.15 -2.13 -0.06; N 2.25 -2.08 -0.25; Si 1.59 -2.29 1.32; Si -1.81 2.41 0.75; N -1.22 2.85 -0.79; Si -0.79 -3.17 -0.35; N -2.12 -0.84 -2.43; Si -0.31 2.45 -2.25; Si 1.58 -2.31 -1.85; N 2.76 1.89 0.55; N 0.13 -3.29 1.09; Si 2.29 0.64 -2.59; N 1.73 -0.98 -2.90; Si 1.96 2.96 -0.57"}}}, "+2": {"mean_from_its_crystal_eV": {"r²SCAN": -0.74, "r²SCAN+rVV10": -1.11, "PBEsol": -0.98}, "mean_from_the_free_atom_eV": {"r²SCAN": -2.75, "r²SCAN+rVV10": -3.31, "PBEsol": -3.09, "HSE06": -2.75, "DD-PBE0": -2.76}, "r²SCAN_lowest_sites": {"cell 1": {"from_its_crystal_eV": -1.38, "charge_correction_in_that_eV": 0.89, "film's_bonds_changed": {"broken": {"Si–N": 2}, "made": {"Si–N": 2}}, "neighbours_Å": "N 2.66, N 2.74, N 2.78, N 2.83, N 2.93, N 2.95, N 2.99, N 3.10, N 3.19, N 3.38", "guest's_Bader_charge_e": 1.54, "cell's_moment_μB": 0, "atoms_within_3.6_Å_of_the_guest_xyz": "N -1.13 2.01 -1.32; N 0.87 2.16 1.44; N 1.99 1.63 -1.05; N -1.25 -2.33 -1.02; N 0.18 -2.50 1.52; N 1.18 -0.29 2.69; N 2.56 -1.45 0.55; N 0.14 0.59 -3.04; N -3.11 -0.26 -0.61; Si -2.62 1.18 -1.43; Si 1.69 -1.83 2.05; Si -0.11 -3.29 0.00; Si -2.72 -1.92 -0.12; N -2.49 -1.66 1.58; Si 1.67 2.95 0.09; Si 1.71 1.20 -2.74; Si 1.93 1.27 2.57; Si -0.70 2.53 2.32; N -2.15 2.45 1.52"}, "cell 2": {"from_its_crystal_eV": 0.95, "charge_correction_in_that_eV": 0.76, "film's_bonds_changed": {"broken": {"Si–N": 4}, "made": {"Si–N": 5}}, "neighbours_Å": "N 2.44, N 2.54, N 2.67, N 2.68, N 2.87, N 2.94, N 3.03, N 3.10", "guest's_Bader_charge_e": 1.52, "cell's_moment_μB": 0, "atoms_within_3.6_Å_of_the_guest_xyz": "N -0.33 -2.34 -0.56; N -1.51 1.36 -1.52; N 1.85 1.90 -0.38; N -1.96 1.41 1.16; N 2.12 -1.84 0.56; N -1.54 -1.16 2.21; N 0.05 0.43 3.00; Si -1.66 0.54 2.54; N 1.24 0.51 -2.80; Si 2.42 0.98 -1.69; Si -2.66 1.75 -0.42; Si 1.10 -3.08 -0.39; Si 0.85 3.35 -0.16; N 3.08 -0.61 -1.52"}, "cell 3": {"from_its_crystal_eV": -1.05, "charge_correction_in_that_eV": 0.99, "film's_bonds_changed": "none", "neighbours_Å": "N 2.54, N 2.62, N 2.69, N 2.83, N 2.89, N 3.00, Si 3.12, N 3.13, N 3.13, N 3.35, N 3.45", "guest's_Bader_charge_e": 1.48, "cell's_moment_μB": 0, "atoms_within_3.6_Å_of_the_guest_xyz": "N 1.29 -1.82 1.21; N -0.79 -0.72 -2.40; N -0.92 -0.58 2.46; N -2.33 -1.57 -0.29; N 1.69 1.06 -2.09; Si 0.39 0.45 -2.93; N 0.68 2.92 0.09; Si 0.02 -2.06 2.25; Si 0.00 0.96 2.94; Si 2.10 2.17 0.80; N 1.64 1.35 2.30; N 3.01 0.87 0.04; N -1.01 2.17 2.31; N -3.14 0.56 1.00; Si -0.78 3.20 0.96; N -2.07 2.76 -0.19; Si -3.49 -0.43 -0.41; N 1.31 -2.52 -2.18"}, "cell 4": {"from_its_crystal_eV": -1.49, "charge_correction_in_that_eV": 0.89, "film's_bonds_changed": {"broken": {"Si–N": 1}, "made": {"Si–N": 1}}, "neighbours_Å": "N 2.51, N 2.75, N 2.83, N 2.87, N 2.93, N 3.03, N 3.13, N 3.22, N 3.37, N 3.41", "guest's_Bader_charge_e": 1.51, "cell's_moment_μB": 0, "atoms_within_3.6_Å_of_the_guest_xyz": "N 1.14 -0.73 2.11; N 1.28 1.77 -1.67; N -2.59 0.91 0.68; N 2.21 -1.83 -0.20; N -0.39 2.25 1.84; Si 1.58 -2.16 1.38; N -0.16 -2.56 -1.62; Si -1.74 2.43 0.77; N -1.12 2.82 -0.75; N -2.04 -0.84 -2.35; Si 1.50 -2.32 -1.71; Si -0.24 2.45 -2.23; N -2.35 -2.41 -0.08; N 1.64 -1.02 -2.80; N 2.84 1.80 0.56; N 0.17 -3.22 1.13; Si -0.87 -3.33 -0.26; Si 2.30 0.59 -2.53"}}}}, "charges_with_no_value": {"+1": "In r²SCAN much of the spin lies in the film, away from the guest, in most or all of the cells."}, "doubts": ["Some of these results are doubtful; see the notes after them."], "notes_on_the_results": {"doubts": ["No lower charge than the stablest was tried.", "At charge 0 in cell 1, the guest binds to or undoes a flaw of the cell's own (N with 2 bonds, N with 4 bonds), which may hold some of the charge, and may be rarer in a real film.", "At charge 0 in cell 2, the guest binds to or undoes a flaw of the cell's own (N with 2 bonds, N with 4 bonds, Si with 5 bonds), which may hold some of the charge, and may be rarer in a real film.", "At charge 0 in cell 3, the guest binds to or undoes a flaw of the cell's own (N with 2 bonds, N with 4 bonds), which may hold some of the charge, and may be rarer in a real film.", "At charge 0 in cell 4, the guest binds to or undoes a flaw of the cell's own (N with 2 bonds, N with 4 bonds, Si with 5 bonds), which may hold some of the charge, and may be rarer in a real film.", "At charge 0, the cells' sites rank quite differently in PBEsol than in r²SCAN, so the mean there is probably too high, and its levels unsure.", "At charge +2 in cell 1, the guest binds to or undoes a flaw of the cell's own (N with 2 bonds, N with 4 bonds, Si with 5 bonds), which may hold some of the charge, and may be rarer in a real film.", "At charge +2 in cell 3, the guest binds to or undoes a flaw of the cell's own (N with 2 bonds), which may hold some of the charge, and may be rarer in a real film.", "At charge +2 in cell 4, the guest binds to or undoes a flaw of the cell's own (N with 2 bonds), which may hold some of the charge, and may be rarer in a real film."]}, "run_times": ["the guest's starting places, by geometry alone, 4 runs: 12 to 17 s each on 4 vCPUs (AMD EPYC).", "relaxations with a learned potential, and not DFT, 24 runs (113 atoms): 6 to 40 s each on one shared H100.", "relaxations at each charge, in r²SCAN at the searches' cutoff, in our DFT code, 4 runs (113 atoms): 561 to 904 s each on 8 vCPUs (AMD EPYC).", "single points in r²SCAN, then r²SCAN+rVV10, then PBEsol, with the search for lower states, in our DFT code, 12 runs (112 to 113 atoms): 47 to 165 s each on 8 vCPUs (AMD EPYC, AMD EPYC 9755, Intel Xeon).", "single points in HSE06, then DD-PBE0, with the search for lower states, in our DFT code, 4 runs (112 atoms): 13 to 22 s each on one H200.", "single points in HSE06, then DD-PBE0, with the search for lower states, in our DFT code, 5 runs (113 atoms): 96 to 256 s each on 16 vCPUs (AMD EPYC, Intel Xeon).", "relaxations of the film with the guest taken out, in r²SCAN at the searches' cutoff, in our DFT code, 4 runs (112 atoms): 62 to 263 s each on 4 vCPUs (AMD EPYC, Intel Xeon).", "single points in r²SCAN, with the search for lower states, in our DFT code, 3 runs (112 atoms): 92 to 513 s each on 8 vCPUs (AMD EPYC, Intel Xeon).", "relaxations at each charge, in r²SCAN at the searches' cutoff, in our DFT code, 2 runs (113 atoms): 17 to 120 s each on 4 vCPUs (AMD EPYC, Intel Xeon).", "single points in HSE06, then DD-PBE0, with the search for lower states, in our DFT code, 3 runs (113 atoms): 13 to 21 s each on one H100.", "the free atom in r²SCAN, in our DFT code (1 atoms): 441 s on 8 vCPUs (AMD EPYC).", "the free atom in r²SCAN+rVV10, in our DFT code (1 atoms): 303 s on 8 vCPUs (AMD EPYC).", "the free atom in PBEsol, in our DFT code (1 atoms): 15 s on 8 vCPUs (AMD EPYC).", "the free atom in HSE06, in our DFT code (1 atoms): 33 s on 8 vCPUs (AMD EPYC).", "the free atom in DD-PBE0, in our DFT code (1 atoms): 48 s on 8 vCPUs (AMD EPYC).", "the guest's own crystal, relaxed in r²SCAN, in our DFT code (1 atoms): 53 s on 8 vCPUs (AMD EPYC).", "the guest's own crystal, relaxed in r²SCAN+rVV10, in our DFT code (1 atoms): 241 s on 8 vCPUs (AMD EPYC).", "the guest's own crystal, relaxed in PBEsol, in our DFT code (1 atoms): 17 s on 8 vCPUs (AMD EPYC)."]}